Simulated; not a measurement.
{"formula": "Ba4Al3TiO4(PO4)4F4", "space_group": "P-1", "property": "Bader charges", "method": {"name": "r²SCAN, with Bader's analysis of the density", "program": "our DFT code", "known_error": "In our tests on over 100 crystals, our DFT code's and VASP's mean charges of an element differed by 0.01 e in the median, and by about 0.3 e at most, in perchlorates, where our DFT code's match a calculation with all the electrons."}, "notes": ["Sites are numbered by element in the order of the structure's list, and are given only where an element's atoms differ by 0.05 e or more.", "A Bader charge is not an oxidation state: in a salt it's usually smaller, and in an alloy it also counts how the atoms share the space.", "Our own script averages the atoms' charges, and gives any maximum of the density on a bond between two like atoms of a non-metal or metalloid to those atoms.", "Electrons between the atoms, as in an electride, count as an atom's unless the density has a maximum there.", "The remaining notes are on the crystal's structure and ground state.", "r²SCAN can give a metal moments that are too large, or that the real one lacks, and can choose the wrong order."], "caution": "The crystal's structure or ground state is in some doubt; see the notes after the results.", "values": {"mean_charges_e": {"Ba": 1.71, "Al": 2.62, "Ti": 2.4, "P": 3.88, "O": -1.45, "F": -0.87}, "charges_of_unlike_sites_e": {"O1": -1.56, "O2": -0.97, "O3": -1.58, "O4": -1.49, "O5": -1.62, "O6": -1.51, "O7": -1.58, "O8": -1.59, "O9": -1.09, "O10": -1.56}, "mean_basin_volumes_Å3": {"Ba": 23.0, "Al": 3.1, "Ti": 6.8, "P": 2.7, "O": 14.0, "F": 13.2}}, "structure": {"cell": {"a": 5.192, "b": 6.997, "c": 12.705, "alpha": 90.15, "beta": 90.3, "gamma": 101.94}, "sites": [["Ba", "2i", 0.0442, 0.1902, 0.3007], ["Ba", "2i", 0.4549, 0.3104, 0.8026], ["Al", "1a", 0, 0, 0], ["Al", "1c", 0, 0.5, 0], ["Al", "1f", 0.5, 0, 0.5], ["Ti", "1h", 0.5, 0.5, 0.5], ["P", "2i", 0.0705, 0.701, 0.3853], ["P", "2i", 0.4315, 0.8033, 0.891], ["O", "2i", 0.0658, 0.7981, 0.2789], ["O", "2i", 0.0809, 0.2611, 0.9563], ["O", "2i", 0.1478, 0.8513, 0.4742], ["O", "2i", 0.1967, 0.4382, 0.5953], ["O", "2i", 0.2313, 0.9415, 0.8879], ["O", "2i", 0.2725, 0.563, 0.3821], ["O", "2i", 0.2911, 0.0699, 0.0883], ["O", "2i", 0.3502, 0.6512, 0.9793], ["O", "2i", 0.423, 0.2369, 0.4552], ["O", "2i", 0.4337, 0.7037, 0.7846], ["F", "2i", 0.0953, 0.4604, 0.133], ["F", "2i", 0.398, 0.0446, 0.6328]], "relaxed_in": "r²SCAN", "starting_structure": "a calculated one from the Materials Project"}, "ground_state": {"method": "r²SCAN", "program": "our DFT code", "energy_above_hull_meV_per_atom": 78, "magnetic_order": "ferrimagnetic", "kind_of_order_is_decided_in_this_method": false}, "notes_on_the_results": {"notes": ["The remaining notes are on the crystal's structure and ground state.", "The magnetic order is undecided, since the lowest states are too close to rank with confidence.", "The ground state's Fermi level lies about 0.2 eV below a gap of about 0.6 eV, with 1 hole between them for every 36 atoms. The crystal's carriers and moments are those of holes in its anions' p bands. A functional without exact exchange spreads such holes too far, and so can a hybrid on the same symmetric structure. A real crystal would probably trap them, on single anions or in bonds between two, and not be a magnetic metal."]}, "run_times": {"this_property": ["Our DFT code, r²SCAN single point with Bader charges (36 atoms, 192 k-points, spin-polarised): 5.7 min on 16 vCPUs (AMD EPYC)."]}}